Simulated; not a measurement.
{"subject": "Segregation of Zr in place of Ni to the Σ9 (221)[1-10] symmetric tilt boundary of NiAl (CsCl type)", "series": ["Guests in place of Ni at the Σ9 (221)[1-10] symmetric tilt boundary of NiAl (CsCl type), in which the guest changes", "Zr in place of Ni at the grain boundaries of NiAl (CsCl type), in which the boundary changes"], "method": "Plane-wave PAW r²SCAN, at a cutoff of 480 eV, with no spin–orbit coupling, zero-point energy or entropy. The periodic cell has 168 sites and one guest for every 0.74 nm² of the boundary, 8.6 Å from its images. Its size is fixed, and its second boundary, whose atoms are held, is 13.9 Å away. The learned potential PET-MAD proposed forms at the boundary from 48 starts. r²SCAN relaxed 7 of those forms, mostly the likeliest to be lowest. The perfect crystal, in a cell of 128 sites, was searched likewise. Throughout, the perfect crystal included, the guest replaces one Ni atom. It may prefer another sort of site, which isn't compared here. A guest beside a vacancy wasn't tried, and a large one may lie lower there. Relaxations ran to 0.015 eV/Å, looser than the program's default, on 5 k-points with a Gaussian smearing of 0.25 eV. Each energy is a single point on 30 k-points, at a smearing of 0.15 eV, with a search for lower electronic states, extrapolated to no smearing. In those the program solves a few k-points and interpolates to the rest, which isn't its default, and the search's trials take a coarser mesh. The other cells' meshes are about as dense. The other methods are such single points on r²SCAN's lowest structures, scaled to their own volume of NiAl: PBEsol (360 eV, lengths × 0.9993) and RPBE (360 eV, lengths × 1.0186). Neighbours are an element's atoms up to 1.25 times as far as its nearest. A Bader charge is left out where the program warned that the basins are ill-defined. A segregation energy is a form's energy less that of the guest's lowest form in the perfect crystal, so a negative one means that the boundary binds it. Whether the guest would dissolve or precipitate isn't tested.", "known_errors": "In our tests on 6 cases in conducting compounds, twice the area moved the lowest segregation energy by 0.03 eV on average (3% of the mean size, and at most 0.05 eV), and the change in the work of separation by 0.02 eV on average (2% of the mean size, and at most 0.03 eV). Harder searches on other potentials found a form over 0.05 eV lower, in the bulk or at the boundary, in 1 of 20 random cases, and on the faces in 1 of 20. The wider cells were of NiAl, RuAl and TiN, the searches were in those, ZrN and TaN, and neither had a silicide or an antisite.", "lab_check": "Too few measurements could be compared to pass or fail our segregation energies in conducting compounds. Against the only one, a loosely measured free energy in NiAl, r²SCAN bound the guest too strongly, by 438% of the measured size.", "clean_boundary": {"method": "r²SCAN", "crystal": "CsCl type", "sigma": 9, "disorientation_deg": 38.94, "energy_J_m2": 1.198, "excess_volume_A": 0.5, "roomiest_hole_radius_A": 2.11, "roomiest_hole_radius_in_the_bulk_A": 1.6, "repeat_in_coincidence_cells": 1, "found_by": "A search of 5,180 trials on interatomic potentials, ranked by the learned PET-MAD, varied the grains' slide, the boundary's number of atoms and its repeat, at the crystal's composition. r²SCAN relaxed the lowest candidates, and this is the lowest of those that ended soundly, or the simplest that ties with it. Another form lies within 3% of its energy."}, "doubts": ["Some of these results are doubtful; see the notes after them."], "in_the_perfect_crystal": [{"form": "in place of Ni", "r²SCAN": {"site_without_the_guest": {"neighbours": "8 Al at a mean 2.48 Å and 6 Ni at a mean 2.86 Å", "Voronoi_volume_A3": 11.7}, "guest_to_neighbours_A": {"Al": [2.68, 2.68, 2.69, 2.69, 2.69, 2.69, 2.69, 2.69], "Ni": [2.83, 2.83, 2.83, 2.83, 2.84, 2.84]}, "guest_Voronoi_volume_A3": 13.8, "largest_move_of_the_host_A": 0.21, "guest_Bader_charge_e": 0.88}}], "at_the_boundary": [{"form": "in place of Ni, 1.9 Å from the plane (the roomiest site)", "such_places_per_nm2": 4.06, "note": "The guest has moved to a site of the host's other element, or that element has taken its own, so this is more than one defect.", "r²SCAN": {"site_without_the_guest": {"neighbours": "8 Al at a mean 2.54 Å and 5 Ni at a mean 2.81 Å", "Voronoi_volume_A3": 12.2}, "guest_off_that_site_A": 2.52, "guest_to_neighbours_A": {"Ni": [2.49, 2.56, 2.56, 2.65, 2.8, 2.92], "Al": [2.67, 2.79, 2.84, 2.86, 2.91, 3.04, 3.14, 3.18]}, "guest_Voronoi_volume_A3": 14.4, "largest_move_of_the_host_A": 2.53, "segregation_energy_eV": -1.97}}, {"form": "in place of Ni, 1.4 Å from the plane", "such_places_per_nm2": 4.06, "r²SCAN": {"site_without_the_guest": {"neighbours": "8 Al at a mean 2.53 Å and 4 Ni at a mean 2.68 Å", "Voronoi_volume_A3": 11.9}, "guest_off_that_site_A": 0.34, "guest_to_neighbours_A": {"Ni": [2.56, 2.56, 2.88, 2.96, 2.96, 3.01], "Al": [2.66, 2.68, 2.68, 2.73, 2.77, 2.8, 2.8, 2.84]}, "guest_Voronoi_volume_A3": 14.1, "largest_move_of_the_host_A": 0.47, "guest_Bader_charge_e": 1.0, "segregation_energy_eV": -1.63}}, {"form": "in place of Ni, 1.6 Å from the plane (the roomiest site)", "such_places_per_nm2": 4.06, "r²SCAN": {"site_without_the_guest": {"neighbours": "8 Al at a mean 2.54 Å and 5 Ni at a mean 2.81 Å", "Voronoi_volume_A3": 12.2}, "guest_to_neighbours_A": {"Ni": [2.53, 2.53, 2.85, 2.92, 2.93], "Al": [2.65, 2.69, 2.69, 2.7, 2.74, 2.77, 2.94, 2.94]}, "guest_Voronoi_volume_A3": 14.6, "largest_move_of_the_host_A": 0.47, "guest_Bader_charge_e": 0.91, "segregation_energy_eV": -0.81}}, {"form": "in place of Ni, 2.8 Å from the plane", "such_places_per_nm2": 4.06, "r²SCAN": {"site_without_the_guest": {"neighbours": "7 Al at a mean 2.47 Å and 5 Ni at a mean 2.72 Å", "Voronoi_volume_A3": 11.8}, "guest_off_that_site_A": 0.45, "guest_to_neighbours_A": {"Ni": [2.36, 2.63, 2.92], "Al": [2.74, 2.74, 2.75, 2.75, 2.8, 2.84, 2.85, 3.18, 3.18]}, "guest_Voronoi_volume_A3": 15.1, "largest_move_of_the_host_A": 0.78, "guest_Bader_charge_e": 1.01, "segregation_energy_eV": -0.68}}, {"form": "in place of Ni, 1.4 Å from the plane (the tightest site)", "such_places_per_nm2": 4.06, "r²SCAN": {"site_without_the_guest": {"neighbours": "7 Al at a mean 2.55 Å and 5 Ni at a mean 2.57 Å", "Voronoi_volume_A3": 11.5}, "guest_to_neighbours_A": {"Ni": [2.48, 2.48, 2.6, 2.6, 2.67], "Al": [2.66, 2.66, 2.67, 2.84, 2.84, 2.87, 2.9]}, "guest_Voronoi_volume_A3": 13.6, "largest_move_of_the_host_A": 0.3, "guest_Bader_charge_e": 1.06, "segregation_energy_eV": -0.66}}, {"form": "in place of Ni, 2.7 Å from the plane", "such_places_per_nm2": 4.06, "r²SCAN": {"site_without_the_guest": {"neighbours": "7 Al at a mean 2.46 Å and 5 Ni at a mean 2.71 Å", "Voronoi_volume_A3": 11.7}, "guest_to_neighbours_A": {"Ni": [2.52, 2.66, 2.71, 2.79, 2.79], "Al": [2.66, 2.72, 2.75, 2.76, 2.76, 2.8, 2.8]}, "guest_Voronoi_volume_A3": 14.6, "largest_move_of_the_host_A": 0.39, "guest_Bader_charge_e": 1.08, "segregation_energy_eV": -0.59}}, {"form": "in place of Ni, 1.3 Å from the plane", "such_places_per_nm2": 4.06, "r²SCAN": {"site_without_the_guest": {"neighbours": "7 Al at a mean 2.54 Å and 4 Ni at a mean 2.56 Å", "Voronoi_volume_A3": 12.0}, "guest_to_neighbours_A": {"Ni": [2.45, 2.56, 2.62, 2.63], "Al": [2.68, 2.72, 2.78, 2.85, 2.85, 2.88, 2.89]}, "guest_Voronoi_volume_A3": 15.1, "largest_move_of_the_host_A": 0.38, "guest_Bader_charge_e": 1.07, "segregation_energy_eV": -0.58}}], "lowest_form": {"segregation_energy_eV": {"r²SCAN": -1.63, "PBEsol": -1.5, "RPBE": -1.4}, "agreement": "The methods agree on the sign. In r²SCAN, PBEsol and RPBE the boundary binds the guest. They span 0.23 eV, or 14% of the largest."}, "cohesion": {"method": "The cell is parted at a weak cut, though not the weakest, by 13 Å of vacuum, with a dipole correction, and relaxed. The change in the work of separation is the guest's energy on the faces less that in its lowest form at the boundary (Rice and Wang's measure), so a positive one strengthens it and a negative one embrittles it. This is ideal brittle parting, with no plasticity, and it matters only as far as the guest gathers there. r²SCAN relaxed 4 of the potential's forms on the faces.", "lab_check": "Too few measurements could be compared to pass or fail our changes to cohesion in conducting compounds. r²SCAN had the right sign for 0 of 2 guests that mechanical tests find to strengthen NiAl's boundaries, or for 2 of 2 with the guest left where the cut finds it. No other compound was checked.", "doubts": ["Some of these results are doubtful; see the notes after them."], "with_the_guest_in_its_lowest_form_on_or_just_under_either_face": {"form": "in place of Ni, 2.1 Å beneath the outermost plane of a face that ends in Ni", "r²SCAN": {"site_without_the_guest": {"neighbours": "7 Al at a mean 2.56 Å and 5 Ni at a mean 2.53 Å", "Voronoi_volume_A3": 11.6}, "guest_off_that_site_A": 0.37, "guest_to_neighbours_A": {"Ni": [2.35, 2.53, 2.56, 2.64, 2.65, 2.67, 2.81], "Al": [2.88, 2.9, 2.91, 2.93, 2.96, 3.08, 3.08]}, "guest_Voronoi_volume_A3": 14.1, "largest_move_of_the_host_A": 2.14, "guest_Bader_charge_e": 1.49, "change_in_work_function_eV": 0.01, "segregation_energy_eV": -3.44}, "change_in_work_of_separation_eV_per_guest": {"r²SCAN": -1.81, "PBEsol": -1.7, "RPBE": -1.17}, "at_this_coverage": {"r²SCAN": {"J_m2": -0.39, "percent_of_the_clean_work": -9.7}}, "agreement": "The methods agree on the sign. In r²SCAN, PBEsol and RPBE it lowers the work of this parting, which may not be the easiest. They span 0.64 eV, or 35% of the largest."}, "with_the_guest_left_where_that_cut_finds_it": {"form": "in place of Ni, 0.8 Å beyond the outermost plane of a face that ends in Ni", "r²SCAN": {"site_without_the_guest": {"neighbours": "4 Al at a mean 2.38 Å and 3 Ni at a mean 2.57 Å"}, "guest_off_that_site_A": 0.79, "guest_to_neighbours_A": {"Ni": [2.52, 2.52], "Al": [2.72, 2.88, 2.88, 2.99]}, "largest_move_of_the_host_A": 0.1, "guest_Bader_charge_e": 1.09, "change_in_work_function_eV": -0.76, "segregation_energy_eV": -2.94}, "change_in_work_of_separation_eV_per_guest": {"r²SCAN": -1.3, "PBEsol": -1.19, "RPBE": -0.82}, "at_this_coverage": {"r²SCAN": {"J_m2": -0.28, "percent_of_the_clean_work": -7.0}}, "agreement": "The methods agree on the sign. In r²SCAN, PBEsol and RPBE it lowers the work of this parting, which isn't the easiest. They span 0.48 eV, or 37% of the largest."}, "notes_on_the_results": {"doubts": ["A form that counts on the faces moves three or more of the host's atoms by over 0.6 Å in this narrow cell, so its energy may depend on the coverage. "]}}, "structure": {"about": "The lowest form at the boundary, relaxed in r²SCAN, in Å, from the guest outwards. The boundary is normal to z.", "cell": [[6.075, 6.075, 0.0], [-6.075, 6.075, 0.0], [0.0, 0.0, 27.729]], "atoms": "Zr 0.00 0.00 0.00; Ni 2.09 -1.45 -0.29; Ni -2.09 -1.45 -0.29; Al 0.00 -1.65 -2.08; Al -2.14 1.44 0.73; Al 2.14 1.44 0.73; Al 0.00 -2.18 1.64; Al 0.00 0.67 2.69; Al 2.09 0.41 -1.81; Al -2.09 0.40 -1.81; Al 0.00 2.54 -1.26; Ni 0.00 2.61 1.21; Ni -1.96 -0.74 2.09; Ni 1.97 -0.73 2.09; Ni 0.00 0.78 -2.91; Ni 4.05 0.27 -0.20; Ni -4.05 0.27 -0.20; Ni -1.98 -3.44 1.19; Ni 1.98 -3.44 1.19; Ni 2.05 2.05 3.02; Ni -2.05 2.05 3.02; Ni 0.00 -1.38 4.02; Al -1.99 -3.60 -1.30; Al 1.99 -3.60 -1.30; Ni -2.03 2.41 -3.15; Ni 2.03 2.41 -3.15; Ni 0.00 -1.27 -4.43; Al -4.04 -1.94 1.29; Al 4.04 -1.94 1.29; Ni 0.00 4.71 -0.25; Al 4.09 -1.56 -1.87; Al -4.09 -1.56 -1.87; Al -4.05 0.58 2.50; Al 4.05 0.58 2.50; Al 0.00 3.32 3.54; Al 2.01 -2.74 3.51; Al -2.01 -2.75 3.51; Al -2.03 -0.03 4.45; Al 2.03 -0.03 4.45; Ni 0.00 -3.71 -3.21; Al 0.00 -4.88 0.75; Al 2.03 0.19 -4.56; Al -2.03 0.19 -4.56; Al -2.03 -2.62 -3.86; Al 2.03 -2.62 -3.86; Ni 4.06 0.79 -2.99; Ni -4.06 0.79 -2.99; Ni 0.00 -4.15 3.04; Ni 0.00 1.31 4.99; Al 0.00 3.47 -3.83; Ni 0.00 1.43 -5.28; Ni 0.00 5.24 2.14; Ni -4.01 -1.41 3.89; Ni 4.01 -1.41 3.89; Al 0.00 -5.69 -1.79; Ni -4.04 -1.29 -4.36; Ni 4.04 -1.29 -4.36; Al -2.04 2.65 5.40; Al 2.04 2.65 5.40; Al 0.00 -0.74 6.36; Al 0.00 -3.44 5.40; Ni -4.06 1.29 4.89; Ni 4.06 1.29 4.90; Ni -2.02 -2.08 5.88; Ni 2.02 -2.08 5.88; Al 0.00 -3.28 -5.71; Al -2.02 2.80 -5.67; Al 2.02 2.80 -5.67; Al 0.00 -0.52 -6.69; Ni -2.03 -1.84 -6.16; Ni 2.03 -1.84 -6.16; Ni 4.06 1.44 -5.31; Ni -4.06 1.44 -5.31; Ni 0.00 3.98 5.91; Ni 2.03 0.62 6.86; Ni -2.03 0.62 6.86; Ni -2.03 0.82 -7.08; Ni 2.04 0.82 -7.09; Ni 0.00 4.22 -6.15; Al 0.00 5.99 4.46; Al 0.00 -5.91 -4.57; Al -4.05 -0.75 6.32; Al 4.05 -0.75 6.32; Al 0.00 1.97 7.31; Al 4.05 -0.54 -6.66; Al -4.05 -0.54 -6.66; Al 0.00 2.17 -7.60; Ni 0.00 -2.80 7.79; Ni 0.00 -2.56 -8.06; Al -4.05 1.96 7.27; Al 4.05 1.96 7.27; Al -2.02 -1.38 8.26; Al 2.02 -1.38 8.26; Ni 0.00 -0.03 8.65; Ni -2.03 3.28 7.79; Ni 2.03 3.28 7.79; Ni 0.00 -5.48 6.85; Al -2.02 -3.90 -7.61; Al 2.02 -3.90 -7.61; Ni 0.00 -5.27 -7.10; Al -2.03 -1.20 -8.53; Al 2.03 -1.20 -8.53; Ni -2.03 3.51 -8.04; Ni 2.03 3.51 -8.04; Ni 0.00 0.16 -9.04; Al 0.00 4.69 8.26; Ni -4.04 -0.03 8.63; Ni 4.04 -0.03 8.63; Al -2.03 1.23 9.36; Al 2.03 1.23 9.36; Al -2.03 1.49 -9.48; Al 2.03 1.49 -9.48; Al 0.00 4.86 -8.53; Ni -4.05 0.15 -9.03; Ni 4.05 0.15 -9.03; Ni 0.00 2.70 9.59; Al 0.00 -2.08 10.12; Ni -2.02 -3.38 9.57; Ni 2.03 -3.38 9.57; Ni 0.00 2.85 -9.99; Al 0.00 -4.85 9.35; Al 0.00 -4.58 -9.49; Al 0.00 -1.86 -10.40; Ni -2.02 -3.22 -10.00; Ni 2.03 -3.22 -10.00; Ni 0.00 0.62 10.94; Ni -2.02 -0.98 10.76; Ni 2.03 -0.98 10.76; Al -2.02 4.01 10.12; Al 2.03 4.01 10.12; Ni -2.03 -0.57 -10.90; Ni 2.03 -0.57 -10.90; Al -4.05 -1.87 -10.39; Al 4.05 -1.86 -10.39; Al 0.00 0.89 -11.42; Ni -4.05 0.62 10.94; Ni 4.05 0.62 10.94; Ni 0.00 5.10 10.76; Al -4.05 0.89 -11.42; Al 4.05 0.89 -11.42; Ni -2.02 2.28 -11.77; Ni 2.03 2.28 -11.77; Ni 0.00 5.50 -10.90; Al -2.02 1.06 12.09; Al 2.03 1.06 12.09; Ni 0.00 -3.79 -11.77; Al 0.00 3.00 12.05; Al -2.02 -3.08 12.05; Al 2.03 -3.08 12.05; Al 0.00 -1.05 12.64; Ni 0.00 -1.16 -12.68; Al 0.00 -5.02 12.09; Al -2.02 -2.63 -12.67; Al 2.03 -2.63 -12.67; Al 0.00 3.45 -12.66; Al -2.02 0.21 -13.14; Al 2.03 0.21 -13.14; Al -4.05 -1.05 12.64; Al 4.05 -1.05 12.64; Ni -4.05 -1.16 -12.68; Ni 4.05 -1.16 -12.68; Ni 0.00 1.17 13.67; Ni 0.00 -3.24 13.61; Ni -2.02 2.84 13.61; Ni 2.03 2.84 13.61; Ni -4.05 1.17 13.67; Ni 4.05 1.17 13.67; Al 0.00 -5.87 -13.14"}, "notes_on_the_results": {"doubts": ["A form at the boundary that relaxed about 0.3 eV lower isn't counted, since in it the guest or a host's atom moved to the other element's site."]}, "run_times": ["relaxations with the learned potential PET-MAD, which propose the guest's sites, 3 runs (128 to 168 atoms): 74 to 353 s each on 16 vCPUs (AMD EPYC, Intel Xeon).", "r²SCAN relaxation, 14 runs (128 to 168 atoms): 86 to 332 s each on 8 vCPUs (AMD EPYC).", "r²SCAN single point, with a search for lower electronic states, in the DFT code, 4 runs (128 to 168 atoms): 30 to 74 s each on one H200.", "r²SCAN single point, with a search for lower electronic states, in the DFT code, 6 runs (128 to 168 atoms): 256 to 853 s each on 16 vCPUs (AMD EPYC, Intel Xeon).", "PBEsol stresses of the perfect crystal, for its lattice, in the DFT code (2 atoms): 5 s on 16 vCPUs (AMD EPYC).", "PBEsol single point, with a search for lower electronic states, in the DFT code, 2 runs (128 atoms): 56 to 147 s each on 16 vCPUs (AMD EPYC).", "RPBE stresses of the perfect crystal, for its lattice, in the DFT code (2 atoms): 7 s on 16 vCPUs (AMD EPYC).", "RPBE single point, with a search for lower electronic states, in the DFT code, 2 runs (128 atoms): 88 to 103 s each on 16 vCPUs (AMD EPYC).", "r²SCAN single point, with a search for lower electronic states, in the DFT code, 3 runs (168 atoms): 47 to 75 s each on one H100.", "PBEsol single point, with a search for lower electronic states, in the DFT code (168 atoms): 24 s on one H100.", "PBEsol single point, with a search for lower electronic states, in the DFT code, 4 runs (168 atoms): 20 to 36 s each on one H200.", "RPBE single point, with a search for lower electronic states, in the DFT code, 2 runs (168 atoms): 28 to 30 s each on one H100.", "RPBE single point, with a search for lower electronic states, in the DFT code, 3 runs (168 atoms): 24 to 32 s each on one H200.", "r²SCAN relaxation, 6 runs (168 atoms): 12 to 27 s each on one H200.", "r²SCAN relaxation (168 atoms): 17 s on one H100."]}